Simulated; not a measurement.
{"property": "capture of carriers at a defect's level", "host": "monoclinic HfO₂", "formula": "HfO2", "space_group": "P2_1/c", "defect": "Ba on a site of Hf next to Ca on a site of Hf", "symbol": "Ba_Hf–Ca_Hf", "level": "(-2/-3)", "method": "Every value is calculated by DFT, and not measured, in our plane-wave PAW DFT code. Each is under its method's name: the screened hybrid HSE06; DD-r²SCAN, which is r²SCAN with a share of 1/ε∞ = 0.22 of unscreened exact exchange; the middle-range hybrid HISS; or plain r²SCAN, whose gap is too narrow. The cell has 144 sites, on r²SCAN's lattice, with one mean-value k-point and smooth cutoffs centred on 510 eV (HSE06 and HISS) and 540 eV (DD-r²SCAN and r²SCAN). Each charge's start came from a search of many sites, shapes and spins in r²SCAN and HSE06, on an earlier build. HSE06 relaxed those starts. To find two states that a downhill path joins, one charge's structure is then given the other charge and relaxed. Each method relaxed both states at those spins, and followed each along the line through the minima, with closed shells kept unpolarised. Lower electronic states were searched for at both minima's structures, and not at the other points. The points take a looser SCF tolerance than the default, which moved a test's energy by under 0.2 meV. Where the carrier leaves its orbital on the defect, the difference of the two curves is extended as a straight line. Levels have Kumagai and Oba's correction (Phys. Rev. B 89, 195205), and count from that method's own band edges. The ions beyond the cell are added, as a second vibration that a point charge displaces, to the relaxation energies, Huang–Rhys factors, light, barriers and cross-sections. Cross-sections follow Alkauskas, Yan and Van de Walle (Phys. Rev. B 90, 075202), on each method's anharmonic curves. All take HSE06's electron–phonon coupling with the bands within 26 meV of the edge, uncorrected for the cell's charge, and a point charge's Sommerfeld factor at HSE06's harmonic mean mass. That analysis is by our own code. There is no spin–orbit coupling, dispersion term, vibrational entropy or narrowing of the gap by vibrations.", "lab_check": {"result": "This kind missed most of the marks that were set before it was compared with measurements. Only its levels passed. The figures are HSE06's, mostly for Si, Ge and GaN, and no gate oxide or silicon nitride was checked.", "levels": "Passed in HSE06 and DD-r²SCAN, and missed in the other two. 55 of 57 were found, and missed by 0.13 eV on average (10% of the gap), and by up to 0.67. DD-r²SCAN's missed by 0.13, HISS's by 0.18 and r²SCAN's by 0.28. Differences within a host missed by 0.14 eV, which is 90% of their mean size, though those over 0.2 eV had the right sign in 93% of pairs. The only three in oxides (Ga₂O₃ and ZnO) were all about 0.4 eV too shallow (34 to 71% of their depth). HSE06's gaps of GaN and AlN are 8% too narrow, and the other hybrids' 5 to 16% too wide. Oxides' gaps may be further off.", "relaxation_energies": "Missed. 20 were too large by 0.17 eV on average (53% of the measured mean), as an offset and not a factor, and the other hybrids' were larger still. In GaN about 0.07 eV of that comes from how the measured ones are defined. Changes within a host were good to 28%, and those over 0.1 eV had the right sign in 96% of pairs. Ten phonon energies were 37% too low, largely as they leave out the ions beyond the cell.", "light": "Missed. All 16 energies were too low, by 0.45 eV on average (17%; DD-r²SCAN's missed by 12% and HISS's by 11%) and by up to 1.3 in ZnO, though changes over 0.2 eV within a host all had the right sign. Ten widths in GaN were within 11% on average, but their order was unreliable.", "cross_sections": "Missed badly. 30 of 44 got a value. The 16 that release under three times their relaxation energy were off by a median factor of 10, and by up to 10⁵. The other 14 were off by a median factor of about 6,000, and by up to 10¹⁰ or more, nearly all too low, as were all 7 at attractive centres.", "barriers": "Missed. The cross-sections' own had a value for only 11, which missed by 0.02 eV on average, or as much as their size. Of the 16 classical barriers on the curves, 8 were under 0.1 eV, and the rest were 0.12 to 2.3 eV. So a high barrier or a small cross-section here doesn't show that the real capture is slow."}, "known_error": "A random sample, of 69 levels of 25 defects, was repeated in HSE06 in a cell about twice as large, at one k-point. In gaps over 2 eV the levels moved by 0.3% of the gap on average, the relaxation energies by 1.5% of their mean and the barriers by 5% of theirs. In narrower gaps those were 1.3%, 7% and 27%, the last mostly in a few cases. Cross-sections typically moved under twofold, but at worst by over 10⁵ (in Ge). By the later, fuller set of those repeats, about one in nine distances between the minima, and one in seven Huang–Rhys factors, moved by 10% or more. Searching 26 crossings in all coordinates changed their barriers by about 20% of their mean, and lowered 5 by over 0.1 eV. In a small cell, VASP's HSE06 repeated 172 sums of the two relaxation energies to 0.3% of their mean in the wider gaps, and to 0.5% in the narrower. In one more it ended in another electronic state, and was 55% higher. A barrier that rests on an extended curve is rough. Searching 61 defects again, with three times the random moves, found a lower state at 7 of their 183 stable charges (4%).", "definitions": "Q is the mass-weighted distance along the straight line from the higher charge's minimum (x = 0) to the lower's (x = 1). A charge's relaxation energy is its energy at the other's structure above its own minimum. Its phonon energy is from the cell's curvature along Q about that minimum, and its Huang–Rhys factor counts the phonons in its relaxation. A barrier on the curves is the least classical energy at which the two states meet, with the carrier at its band's edge. Tunnelling or a crossing off the line can make a real activation energy far lower, and a repulsive centre's field adds to it. Marcus's is (released − λ)²/4λ, for the mean relaxation energy λ, where the two are within twofold. A capture is inverted if it releases more than the final charge's relaxation energy. Light's energies are vertical ones, between the level and that band's edge. They're given where they lie in the gap and both charges keep the carrier on the defect, and don't show that it glows. A width is at half height, for a Gaussian. It takes one vibration along the line for all those in the cell, and so is narrower than they would give wherever soft and stiff ones both take part. A cross-section is for direct capture by many phonons alone, into one final structure, and is the coefficient over √(3kT/m), with the density-of-states mass. It leaves out capture through excited or hydrogen-like states, other vibrations, Auger capture and light, so a real one can be far larger. The carrier is taken to be in its band, though many oxides trap holes by themselves. A host's atom between the sites, with an empty site beside it, has sometimes just swung aside by about 1 Å, with its bonds whole. A small v is a vacancy.", "notes_with_values_in_HSE06_unless_they_name_another_method": ["In this host HSE06 traps a hole with no defect, about 0.11 eV from its band's edge. So a defect binds one only by as much as its level is deeper than that.", "Some of these results are doubtful; see the notes after them."], "band_gap_eV": {"HSE06": 5.72, "DD-r²SCAN": 6.58, "HISS": 6.58, "r²SCAN": 4.59}, "level_above_valence_band_eV": {"HSE06": 2.32, "DD-r²SCAN": 2.62, "HISS": 2.93, "r²SCAN": 1.35}, "distance_between_the_minima_u½Å": {"HSE06": 4.95, "DD-r²SCAN": 5.04, "HISS": 5.19, "r²SCAN": 4.98}, "longest_move_of_an_atom_Å": {"HSE06": 0.55, "DD-r²SCAN": 0.57, "HISS": 0.59, "r²SCAN": 0.55}, "part_of_each_relaxation_energy_from_ions_beyond_the_cell_eV": 0.28, "states": [{"charge": -2, "net_spin_μB": 0, "structure_in_HSE06": "One O lies between the sites, with 1 O at 1.45 Å, 2 Hf at 2.07 to 2.63 Å, 1 Ca at 2.17 Å and 1 Ba at 2.62 Å. One Ba lies 0.65 Å from a 7-fold site of Hf, with 9 O at 2.36 to 3.21 Å. One Ca lies 0.41 Å from a 7-fold site of Hf, with 7 O at 2.14 to 2.77 Å. A 3-fold site of O is empty, 1.20 Å from the O, 1.47 Å from the Ba and 2.39 Å from the Ca.", "relaxation_energy_eV": {"HSE06": 2.33, "DD-r²SCAN": 2.47, "HISS": 2.96, "r²SCAN": 1.43}, "phonon_energy_meV": {"HSE06": 42, "DD-r²SCAN": 41, "HISS": 44, "r²SCAN": 38}, "Huang_Rhys_factor": {"HSE06": 52.0, "DD-r²SCAN": 56.0, "HISS": 65.0, "r²SCAN": 34.0}}, {"charge": -3, "net_spin_μB": 1, "structure_in_HSE06": "One Ba lies 0.45 Å from a 7-fold site of Hf, with 9 O at 2.37 to 3.36 Å. One Ca lies on a 7-fold site of Hf, with 7 O at 2.17 to 2.63 Å. Those two atoms are 3.64 Å apart. Of the host's other atoms, these have drawn together: Hf–O from 3.57 to 2.54 Å.", "relaxation_is_a_rough_one_from_an_extended_curve_in": "HSE06, DD-r²SCAN, HISS and r²SCAN", "relaxation_energy_eV": {"HSE06": 4.2, "DD-r²SCAN": 4.31, "HISS": 4.65, "r²SCAN": 3.8}, "phonon_energy_meV": {"HSE06": 30, "DD-r²SCAN": 30, "HISS": 29, "r²SCAN": 29}, "Huang_Rhys_factor": {"HSE06": 130.0, "DD-r²SCAN": 140.0, "HISS": 150.0, "r²SCAN": 130.0}}], "electron_capture": {"reaction": "Ba_Hf–Ca_Hf(-2) + e⁻ → Ba_Hf–Ca_Hf(-3)", "centre": "repulsive", "energy_released_eV": {"HSE06": 3.4, "DD-r²SCAN": 3.96, "HISS": 3.65, "r²SCAN": 3.24}, "barrier_rests_on_an_extended_curve_in": "HSE06, DD-r²SCAN, HISS and r²SCAN", "barrier_on_the_curves_eV": {"HSE06": 0.04, "DD-r²SCAN": 0.01, "HISS": 0.06, "r²SCAN": 0.02}, "Marcus's_barrier_eV": {"HSE06": 0.0, "DD-r²SCAN": 0.02, "HISS": 0.0}, "absorbed_light_that_frees_the_carrier_eV": {"DD-r²SCAN": 6.43}, "no_cross_section": "No usable electron–phonon coupling was obtained."}, "hole_capture": {"reaction": "Ba_Hf–Ca_Hf(-3) + h⁺ → Ba_Hf–Ca_Hf(-2)", "centre": "attractive", "energy_released_eV": {"HSE06": 2.32, "DD-r²SCAN": 2.62, "HISS": 2.93, "r²SCAN": 1.35}, "barrier_on_the_curves_eV": {"HSE06": 0.0, "DD-r²SCAN": 0.01, "HISS": 0.0, "r²SCAN": 0.01}, "Marcus's_barrier_eV": {"HSE06": 0.07, "DD-r²SCAN": 0.04, "HISS": 0.05}, "emitted_light_eV": {"DD-r²SCAN": 0.15}, "no_cross_section": "No usable electron–phonon coupling was obtained."}, "agreement_between_methods": {"the_level_lies": {"in the gap's lower half": "HSE06, DD-r²SCAN, HISS and r²SCAN"}, "the_lower_barrier_on_the_curves_is": {"neither, within 0.05 eV or both too high": "HSE06, DD-r²SCAN and r²SCAN", "the hole's": "HISS"}, "the_electron's_capture_is": {"not inverted": "HSE06, DD-r²SCAN, HISS and r²SCAN"}, "the_hole's_capture_is": {"not inverted": "HSE06, HISS and r²SCAN", "inverted": "DD-r²SCAN"}, "range_of_λ_among_the_hybrids_as_percent_of_its_mean": 16}, "atoms_in_HSE06": {"orbital_that_takes_the_carrier": "By Löwdin's projections at x = 0.4 and one k-point, which can make like atoms differ, it has 45% on O1 (mostly p) and 41% on O2 (mostly p), and 1% on the half of the atoms that is furthest from the defect.", "bonds_and_near_distances_that_change_most_Å_from_-2_to_-3": ["O2–O1 1.447 → 2.044", "O6–Ba1 2.981 → 3.221", "O1–Ba1 2.616 → 2.396", "O12–Ba1 2.898 → 2.724", "Hf2–O2 2.263 → 2.101", "O3–Ba1 3.206 → 3.363"], "columns": "atom | place at x = 0, in Å from the defect's middle | move to x = 1, in Å | moments at x = 0 and 1, in μB | Bader charges likewise", "nearest_atoms": ["O1 | -0.86 0.21 -0.60 | 0.25 0.39 0.31 | 0.00 0.56 | -0.75 -1.01", "Ba1 | 1.50 1.01 0.18 | 0.18 0.09 -0.03 | 0.00 0.05 | 1.58 1.56", "Ca1 | -0.91 -1.54 0.67 | -0.03 0.15 -0.15 | 0.00 0.00 | 1.57 1.58", "O2 | -2.12 0.00 -1.28 | -0.11 -0.07 -0.07 | 0.00 0.34 | -0.77 -1.18", "Hf1 | -0.47 1.08 -2.44 | -0.08 -0.05 0.13 | 0.00 0.00 | 2.70 2.71", "O3 | 1.14 -2.13 0.69 | -0.05 -0.03 0.01 | 0.00 0.00 | -1.38 -1.38", "O4 | -2.17 -2.92 1.75 | 0.05 0.05 -0.03 | 0.00 0.00 | -1.40 -1.40", "O5 | -1.66 -2.74 -1.06 | 0.00 -0.03 -0.01 | 0.00 0.00 | -1.41 -1.41", "O6 | 0.02 -0.39 2.36 | -0.05 -0.05 0.05 | 0.00 0.00 | -1.38 -1.37", "O7 | 0.82 3.20 0.75 | 0.00 0.03 0.00 | 0.00 0.00 | -1.35 -1.34", "O8 | 2.88 -0.24 1.66 | 0.01 -0.03 0.02 | 0.00 0.00 | -1.38 -1.39", "O9 | -2.57 -0.03 1.55 | -0.03 0.01 0.01 | 0.00 0.00 | -1.41 -1.41", "O10 | -1.54 2.61 -1.02 | -0.07 0.09 -0.02 | 0.00 0.00 | -1.41 -1.40", "O11 | 1.20 2.03 -2.15 | -0.05 0.01 0.01 | 0.00 0.00 | -1.34 -1.35", "O12 | 3.63 2.56 -1.04 | 0.02 0.00 -0.01 | 0.00 0.00 | -1.39 -1.40", "Hf2 | -2.70 -1.72 -2.63 | -0.01 0.04 0.02 | 0.00 0.02 | 2.75 2.75"]}, "curves_in_HSE06": {"columns": "x | Q in u½Å | the cell's energy in eV above its own minimum, of Ba_Hf–Ca_Hf(-2) | of Ba_Hf–Ca_Hf(-3). Brackets mark a point that the curve leaves out, as one charge's electrons are changing their state there or before it, and a dash one that wasn't obtained.", "points": ["-0.59 | -2.90 | 2.629 | –", "-0.45 | -2.23 | 1.431 | –", "-0.31 | -1.55 | 0.630 | –", "-0.19 | -0.92 | 0.201 | (4.099)", "0.00 | 0.00 | 0.000 | (3.747)", "0.20 | 0.99 | 0.175 | 2.398", "0.40 | 1.98 | 0.601 | 1.240", "0.60 | 2.97 | 1.137 | 0.502", "0.80 | 3.96 | 1.647 | 0.114", "1.00 | 4.95 | 2.044 | 0.000", "1.22 | 6.01 | 2.383 | 0.114", "1.50 | 7.44 | 2.831 | 0.561", "1.82 | 9.02 | (3.521) | 1.358", "2.19 | 10.84 | – | 2.671"]}, "host_crystal": {"primitive_cell_Å": ["5.1136 0.0000 -0.0068", "0.0000 5.1816 0.0000", "-0.8647 0.0000 5.2237"], "supercell_matrix": [[-1, 2, -1], [1, 2, 1], [2, -1, -1]], "nearest_image_Å": 12.4, "means_over_directions_in_r²SCAN": {"optical_permittivity": 4.55, "static_permittivity": 17.6, "mean_longitudinal_optical_phonon_meV": 83}, "masses_of_one_band_and_valley_in_HSE06": {"electron": {"density_of_states": 1.6, "harmonic_mean": 1.3}, "hole": {"density_of_states": 3.1, "harmonic_mean": 2.7}}}, "notes_on_the_results": {"notes_with_values_in_HSE06_unless_they_name_another_method": ["This Ba_Hf–Ca_Hf(-2) lies 0.07 eV above the lowest that was found at that charge, and so is metastable. The level between the two charges' lowest states is at 2.39 eV from the valence band's edge.", "At the other charge's structure Ba_Hf–Ca_Hf(-2) has a lower electronic state than the one whose values are given: by 0.37 eV in HSE06 (net spin 0 μB), 0.49 eV in DD-r²SCAN (net spin 0 μB), 0.50 eV in HISS (net spin 0 μB) and 0.28 eV in r²SCAN (net spin 0 μB).", "Ba_Hf–Ca_Hf(-3) is never the lowest charge (a negative U), by at least 0.02 eV: -2 and -4 are equal at 2.37 eV from the valence band's edge."]}, "run_times": ["HSE06 relaxation and search for lower electronic states in our DFT code, 4 runs (144 atoms): 37 to 49 s each on one H100.", "HSE06 in our DFT code: both charges' relaxations, the points of both curves, and the searches for lower electronic states (144 atoms): 299 s on one H100.", "HSE06 relaxation of the perfect supercell, and band edges in the primitive cell, in our DFT code (144 atoms): 19 s on one H200.", "HSE06 electron–phonon couplings with the band edges in our DFT code (144 atoms): 70 s on one H100.", "DD-r²SCAN in our DFT code: both charges' relaxations, the points of both curves, and the searches for lower electronic states (144 atoms): 339 s on one H100.", "DD-r²SCAN relaxation of the perfect supercell, and band edges in the primitive cell, in our DFT code (144 atoms): 17 s on one H200.", "HISS in our DFT code: both charges' relaxations, the points of both curves, and the searches for lower electronic states (144 atoms): 401 s on one H100.", "HISS relaxation of the perfect supercell, and band edges in the primitive cell, in our DFT code (144 atoms): 49 s on one H200.", "r²SCAN in our DFT code: both charges' relaxations, the points of both curves, and the searches for lower electronic states (144 atoms): 1,576 s on 32 vCPUs (AMD EPYC 9755).", "r²SCAN relaxation of the perfect supercell, and band edges in the primitive cell, in our DFT code (144 atoms): 20 s on 32 vCPUs (AMD EPYC)."]}